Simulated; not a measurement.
{"formula": "ZnIr2Se4", "space_group": "Fd-3m", "property": "phonon spectrum", "method": {"name": "harmonic phonons by finite displacements in r²SCAN", "program": "The DFT code for the forces and phonopy 4.13 for the interpolation, with our own scripts for the force constants and sums", "known_error": "In our tests of r²SCAN on insulators without moments, the highest optical frequency at Γ, without any longitudinal shift, was typically 1.3% from the measured one (91 crystals) and the entropy at 298 K 1.2% (62), with nine in ten within about 6 and 4%, but one soft polar mode was 30% too low."}, "notes": ["The force constants are from frozen waves at 3 distinct wavevectors, on a superlattice that is at least 14 Å across.", "The LO–TO splitting is from Born charges and ε∞ found by perturbation theory with r²SCAN.", "The optical frequencies at Γ are without the shift of the longitudinal modes.", "The sums over the modes are given whether or not the crystal survives to each temperature, and leave out anharmonicity and thermal expansion.", "An instability between the calculated wavevectors could be missed, as could a weak one to a uniform strain.", "The Debye temperature is that of a Debye spectrum with the same mean frequency, and can lie far from the usual one, which rests on the sound waves.", "The dispersion's lines are in the reciprocal axes of the conventional cell, and run from Γ up to the wave that doubles the primitive cell. A point with * is interpolated, which is least sure for the lowest branches, and can make a real mode imaginary. At ζ = 0 the longitudinal modes have their shift for that direction.", "The values leave out spin–orbit coupling."], "values": {"has_imaginary_modes": false, "highest_frequency_cm-1": 255, "optical_frequencies_at_gamma_cm-1": [90, 90, 90, 109, 109, 109, 110, 110, 110, 156, 156, 166, 166, 166, 182, 182, 182, 192, 192, 204, 217, 217, 221, 221, 221, 221, 221, 221, 224, 224, 224, 225, 236, 236, 236, 246, 250, 250, 250], "highest_longitudinal_frequency_at_gamma_cm-1": 251, "frequencies_at_zone_boundary_cm-1": {"L": [51, 51, 77, 77, 83, 98, 107, 107, 117, 119, 124, 124, 132, 132, 132, 160, 160, 186, 192, 192, 193, 202, 202, 203, 203, 211, 216, 218, 220, 220, 224, 224, 226, 226, 227, 234, 234, 237, 243, 243, 251, 255], "X": [72, 72, 72, 72, 102, 102, 109, 109, 119, 119, 121, 121, 131, 131, 136, 136, 168, 168, 196, 196, 203, 203, 206, 206, 209, 209, 213, 213, 219, 219, 223, 223, 223, 223, 228, 228, 233, 233, 239, 239, 253, 253]}, "dispersion_cm-1": {"(ζ, 0, 0)": {"ζ = 0": [0, 0, 0, 90, 90, 90, 109, 109, 110, 110, 110, 112, 156, 156, 166, 166, 168, 182, 182, 182, 192, 192, 204, 217, 217, 221, 221, 221, 221, 221, 221, 224, 224, 225, 225, 236, 236, 236, 246, 250, 250, 251], "ζ = 1/2*": [37, 37, 62, 87, 87, 99, 106, 110, 110, 112, 112, 117, 144, 151, 152, 152, 164, 189, 190, 191, 191, 194, 196, 211, 214, 217, 218, 218, 218, 223, 223, 223, 224, 224, 224, 234, 234, 239, 245, 245, 247, 254], "ζ = 1": [72, 72, 72, 72, 102, 102, 109, 109, 119, 119, 121, 121, 131, 131, 136, 136, 168, 168, 196, 196, 203, 203, 206, 206, 209, 209, 213, 213, 219, 219, 223, 223, 223, 223, 228, 228, 233, 233, 239, 239, 253, 253]}, "(ζ, ζ, 0)": {"ζ = 0": [0, 0, 0, 90, 90, 90, 109, 109, 110, 110, 110, 112, 156, 156, 166, 166, 168, 182, 182, 182, 192, 192, 204, 217, 217, 221, 221, 221, 221, 221, 221, 224, 224, 225, 225, 236, 236, 236, 246, 250, 250, 251], "ζ = 1/2*": [50, 53, 77, 81, 91, 97, 102, 108, 111, 114, 115, 127, 132, 147, 150, 151, 152, 181, 193, 193, 196, 197, 200, 207, 209, 214, 218, 218, 220, 220, 222, 223, 224, 225, 227, 232, 234, 237, 243, 243, 250, 254], "ζ = 1": [72, 72, 72, 72, 102, 102, 109, 109, 119, 119, 121, 121, 131, 131, 136, 136, 168, 168, 196, 196, 203, 203, 206, 206, 209, 209, 213, 213, 219, 219, 223, 223, 223, 223, 228, 228, 233, 233, 239, 239, 253, 253]}, "(ζ, ζ, ζ)": {"ζ = 0": [0, 0, 0, 90, 90, 90, 109, 109, 110, 110, 110, 112, 156, 156, 166, 166, 168, 182, 182, 182, 192, 192, 204, 217, 217, 221, 221, 221, 221, 221, 221, 224, 224, 225, 225, 236, 236, 236, 246, 250, 250, 251], "ζ = 1/4*": [30, 30, 58, 87, 89, 89, 108, 108, 112, 112, 112, 116, 148, 148, 156, 162, 162, 187, 188, 188, 195, 195, 195, 212, 212, 217, 218, 219, 219, 220, 223, 223, 224, 224, 225, 235, 235, 241, 246, 247, 247, 254], "ζ = 1/2": [51, 51, 77, 77, 83, 98, 107, 107, 117, 119, 124, 124, 132, 132, 132, 160, 160, 186, 192, 192, 193, 202, 202, 203, 203, 211, 216, 218, 220, 220, 224, 224, 226, 226, 227, 234, 234, 237, 243, 243, 251, 255]}}, "density_of_states": {"bin_width_cm-1": 20, "percent_of_modes": [0, 1, 2, 5, 6, 11, 7, 7, 2, 10, 17, 22, 9]}, "mean_frequency_cm-1": 175, "mean_frequency_by_element_cm-1": {"Zn": 133, "Ir": 153, "Se": 196}, "debye_temperature_of_the_mean_frequency_K": 335, "widest_gap_cm-1": 0, "zero_point_energy_meV_per_atom": 32.5, "vibrational_free_energy_meV_per_atom": {"50 K": 32, "100 K": 29, "200 K": 11, "298 K": -17, "600 K": -146, "1000 K": -377}, "vibrational_entropy_J_per_K_mol_atoms": {"50 K": 2.7, "100 K": 9.9, "200 K": 23.0, "298 K": 32.0, "600 K": 48.8, "1000 K": 61.4}, "isochoric_heat_capacity_J_per_K_mol_atoms": {"50 K": 6.0, "100 K": 15.1, "200 K": 21.7, "298 K": 23.4, "600 K": 24.5, "1000 K": 24.8}, "isochoric_specific_heat_at_298_K_J_per_g_K": 0.214, "mean_on_site_force_constant_N_per_m": {"Zn": 76, "Ir": 306, "Se": 191}, "rms_displacement_along_one_axis_at_298_K_Å": {"Zn": 0.095, "Ir": 0.062, "Se": 0.07}, "rms_displacement_along_one_axis_at_0_K_Å": {"Zn": 0.046, "Ir": 0.027, "Se": 0.036}}, "structure": {"origin_choice": 2, "cell": {"a": 10.5}, "sites": [["Zn", "8a", 0.125, 0.125, 0.125], ["Ir", "16d", 0.5, 0.5, 0.5], ["Se", "32e", 0.2632, 0.2632, 0.2632]], "relaxed_in": "r²SCAN", "starting_structure": "a calculated one from the Open Quantum Materials Database"}, "ground_state": {"method": "r²SCAN", "program": "dft", "energy_above_hull_meV_per_atom": 25, "magnetic_order": "none"}, "notes_on_the_results": {"notes": ["The zone's boundary is listed only where a wave doubles the cell. The softest mode there has 53% of its kinetic energy on Ir and 42% on Se, and moves the atoms mostly across the wavevector.", "The spectrum has no gap wider than 6 cm⁻¹.", "The remaining notes are on the crystal's structure and ground state.", "At its size, the gap in r²SCAN is typically 20 to 40% too narrow, by our tests, and can be under half the real one."]}, "run_times": {"this_property": ["r²SCAN single point (14 atoms, 6×6×6 k-mesh): 17 s on 4 vCPUs (AMD EPYC).", "r²SCAN single point, 14 runs: from 33 s (14 atoms, 6×6×6 k-mesh) to 1.8 min (28 atoms, 108 k-points) on 16 vCPUs, summing to 16 min.", "r²SCAN DFPT permittivity and Born charges with their ground state (14 atoms, 5×5×5 k-mesh, further k-points of its own for the field's response): 39 s on 16 vCPUs (AMD EPYC).", "phonopy, phonon spectrum and thermal properties from given force constants (14 atoms): 3 s on 4 vCPUs (AMD EPYC).", "phonopy, phonon density of states from given force constants (14 atoms): 2 s on 4 vCPUs (AMD EPYC).", "phonopy, phonon dispersion from given force constants (14 atoms): 2 s on 4 vCPUs (AMD EPYC).", "Together these used 4.5 vCPU-hours."]}}